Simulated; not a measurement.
{"formula": "Ti2WO6", "space_group": "C2/m", "property": "band gap and magnetic moments under pressure", "method": {"name": "r²SCAN+U (U = 1.4 eV on Ti and 3 eV on W), from cells of slightly less and more volume with the shape and atoms relaxed, at 0 K", "program": "dft", "known_error": "In our tests of r²SCAN on nine mostly stiff crystals without moments, the gap's dE/d ln V was on average 1.0 eV from the measured one and its dE/dP 7 meV per GPa, though a soft crystal's error per GPa can be many times that, and those tests say nothing of a magnet's slopes."}, "notes": ["The slopes leave out spin–orbit coupling, which can change them.", "The remaining notes are on the crystal's structure and ground state.", "The gap in r²SCAN+U may be too narrow, but a U on Mo or W can also open a gap in a crystal that is really a metal.", "The magnetic orders were compared without spin–orbit coupling, which is strong on W, and can change which is lowest.", "r²SCAN+U can choose the wrong magnetic order, or give one to a crystal that really has none.", "With a U, an order of the d orbitals can distort a crystal far more than it really does."], "values": {"gap_slope_with_pressure_meV_per_GPa": -14.7, "gap_slope_with_log_volume_eV": 3.39, "least_direct_gap_slope_with_log_volume_eV": 3.39, "log_moment_slope_with_log_volume": 0.12, "hydrostatic_bulk_modulus_GPa": 230}, "structure": {"cell": {"a": 5.029, "b": 8.639, "c": 4.423, "beta": 90.74}, "sites": [["Ti", "4g", 0, 0.3354, 0], ["W", "2c", 0, 0, 0.5], ["O", "4i", 0.3442, 0, 0.2352], ["O", "8j", 0.166, 0.1675, 0.7626]], "relaxed_in": "r²SCAN+U (U = 1.4 eV on Ti and 3 eV on W)", "starting_structure": "a calculated one from the Alexandria database"}, "ground_state": {"method": "r²SCAN+U", "program": "dft", "energy_above_hull_meV_per_atom": 56, "band_gap_eV": 0.43, "band_gap_with_spin_orbit_eV": 0.55, "magnetic_order": "ferromagnetic"}, "notes_on_the_results": {"notes": ["With 2% less and more volume (steps of 0.02 in ln V), and the shape and atoms relaxed, in the same magnetic order, the pressure changes by +4.78 and −4.43 GPa, which is a bulk modulus of 230 GPa. Each 1% of volume changes a by 0.23%, b by 0.25% and c by 0.52%, and the angles too.", "The r²SCAN+U gap changes by −68 meV when squeezed and by +67 meV when stretched, so dE/d ln V is 3.39 eV and dE/dP is −14.7 meV per GPa.", "The gap stays direct, so the least direct gap has nearly the same slope.", "The integral of the spin density's size, which is 0.25 μB per atom, changes by −0.24% when squeezed and by +0.25% when stretched, so d ln m/d ln V is 0.12. The net moment doesn't change.", "The remaining notes are on the crystal's structure and ground state.", "The crystal's structure is within 0.1 Å of space group P-31m.", "The crystal's relaxation began in space group P-31m with 9 atoms in the primitive cell, and didn't keep that symmetry.", "The gap depends on the magnetic order: on the k-points of the final runs in r²SCAN+U, an order with opposed spins at +1.7 meV per W has a gap about 0.5 eV wider than the given order's."]}, "run_times": {"this_property": ["r²SCAN+U relaxation in a fixed cell, 9 runs (9 atoms, 448 k-points, spin-polarised): from 18 s (1 step) to 69 s (8 steps) on 16 vCPUs (AMD EPYC), summing to 6.5 min.", "r²SCAN+U single point with band energies, 3 runs (9 atoms, 448 k-points, bands at 142 k-points, spin-polarised): 14 to 22 s each on 16 vCPUs (AMD EPYC), summing to 56 s.", "Together these used 2.0 vCPU-hours."]}}